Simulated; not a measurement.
{"material": "amorphous SiO₂/largely crystalline HfO₂ with an oxide layer of 75% Pr and 25% Gd", "family": "dipole layers between amorphous silica and largely crystalline hafnia", "design": {"dopant": "Pr", "codopant": "Gd", "share": 25}, "added_cations_1e14_per_cm2": {"Gd": 1.81, "Pr": 5.44}, "method": "Learned potentials made this structure. NEP89 quenched the two films, and PET-MAD relaxed them, and then, with every mass set to 25 u, melted the middle of the stack at 5000 K, held it at 3200 K for 4.5 ps, cooled it to 1400 K in 9 ps and then to 100 K, and relaxed it. r²SCAN in VASP at 420 eV (PAW, Γ point, dipole correction) then relaxed it for up to 12 steps, towards 0.12 eV/Å. Atoms tagged 0 stayed where the potentials put them, and those tagged 2 moved as one body. A threshold shift is the vacuum step of a blank, which is the same stack with a layer of HfO₂, less this stack's. The learned potential is poor for open 4f shells, so it melted Y in place of Gd, and only the DFT relaxation tells the two apart. There Gd is trivalent, with its 4f electrons held in the core, so their levels are left out of the gap. The learned potential is poor for open 4f shells, so it melted La in place of Pr, and only the DFT relaxation tells the two apart. There Pr is trivalent, with its 4f electrons held in the core, so their levels are left out of the gap. Our DFT code has no PAW file of Eu, Gd or Yb with 4f in the core, so VASP calculated these cells. The undoped ones are our DFT code's.", "check_against_measurements": "This method missed its check: for six elements, differences between mean shifts were 0.32 V off, where 0.25 was allowed and predicting no change gives 0.44. That supports a large change's direction, and not its size. The other quantities are unchecked. Measured with Gd alone, in other stacks: about −0.35 V from a cap of unknown dose, though +0.11 V without the gate's silicon overlayer (Caraveo-Frescas et al., Applied Physics Letters, 2012). No measured shift was compared for Pr.", "limits": "There is no silicon channel, gate metal or fixed charge, and the layer was put at the interface by hand. The potentials have no explicit long-range electrostatics. PET-MAD's energies favour large dipoles more than r²SCAN's do, so it probably exaggerates differences between layers. The slab's free faces can set its gap. The melt's height is fixed by an assumed volume for each oxide, which the added thickness mostly repeats.", "note": "This is one small glass. Its step scatters from glass to glass by 0.6 to 1.2 V, depending on the layer, so only the mean of many is a prediction. A state's shares are of its weight inside VASP's PAW spheres, and another division would give other shares.", "caution": "Some of these results are doubtful; see the notes after them.", "zero_of_the_shifts": "The blank only adds HfO₂ to HfO₂, which should shift nothing, yet its vacuum step lies 0.26 ± 0.05 V from that of the stack with no layer, for an unknown cause. So the zero of these shifts is unsure by about that much, and those from the blank were mostly more negative than the measured ones.", "threshold_shift_of_all_cells_V": {"mean": -0.551, "standard_error": 0.065, "cells": 128, "mean_from_the_stack_with_no_layer": -0.287}, "r2SCAN": {"vacuum_step_hafnia_less_silica_eV": -1.868, "slab_gap_eV": 3.617, "highest_filled_state_shares": {"O": 0.94, "Si": 0.01, "Hf": 0.0, "Pr": 0.04, "Gd": 0.0}, "lowest_empty_state_shares": {"O": 0.13, "Si": 0.0, "Hf": 0.87, "Pr": 0.0, "Gd": 0.0}, "threshold_shift_V": 0.027, "largest_force_left_eV_per_angstrom": 0.564, "dopants": {"Gd": {"effective_coordination_number": 5.19, "oxygen_bond_angstrom": 2.275, "share_of_its_oxygens_on_Si": 0.11, "share_of_its_oxygens_on_Hf": 0.67}, "Pr": {"effective_coordination_number": 5.09, "oxygen_bond_angstrom": 2.389, "share_of_its_oxygens_on_Si": 0.52, "share_of_its_oxygens_on_Hf": 0.52}}, "Si_O_Si_bridges": 40, "oxygens_on_one_Si": 17, "O_O_bonds": 0}, "structure_from_the_learned_potentials": {"cell_angstrom": [10.5, 10.5, 29.0], "elements": "O Si O Si O O Si Si O Si O Si O O O O Si O O O O Si Si O O O Si O O O O O Si O O O O Si O O O O Si O O Si Si Si O O O Si O O Si O O O O O O Si Si O O O O O Si Si Si Si O Hf O O Hf O O O Hf Hf O O O Hf O Hf O Hf O O Hf O O O O Hf O O O O O Hf Hf O O Hf Hf O O Hf Hf O Hf O O Hf O O O O O O O O Hf O Hf O Hf O O O O O O Hf O O O Hf Hf Hf Pr O Pr Pr O O O O Pr Gd Gd Pr O O O O O Pr O O", "tags": "00111000011111000101011110011001010101110110101111110011011000000000001111222222211212111121222212111111212122222222212111122221112212121111211111111111111111111111", "positions_angstrom": [[10.264, 2.8, 5.299], [2.263, 7.018, 6.843], [6.026, 3.195, 9.584], [7.024, 9.514, 12.598], [3.968, 7.209, 10.569], [3.798, 2.827, 8.088], [10.419, 5.594, 7.339], [8.931, 3.667, 5.808], [3.517, 6.931, 5.84], [3.79, 3.6, 14.711], [4.344, 10.357, 10.292], [4.368, 3.208, 9.575], [7.556, 3.188, 11.744], [6.497, 9.262, 11.019], [2.628, 7.058, 8.424], [5.298, 7.05, 7.664], [6.586, 6.3, 8.256], [5.694, 9.818, 13.498], [7.691, 7.498, 8.321], [8.973, 6.604, 10.509], [1.378, 5.684, 6.66], [9.109, 1.247, 13.712], [7.77, 10.135, 17.189], [8.854, 2.612, 9.685], [0.547, 0.414, 10.72], [4.754, 1.205, 6.147], [3.985, 2.627, 6.484], [6.945, 0.965, 10.19], [2.648, 4.106, 13.623], [5.816, 10.239, 8.117], [1.142, 0.468, 5.929], [5.3, 3.888, 14.129], [9.658, 3.0, 8.369], [5.682, 6.412, 14.809], [2.437, 2.69, 5.935], [9.946, 8.034, 19.497], [10.167, 6.987, 8.115], [7.332, 2.512, 10.282], [4.042, 4.785, 9.901], [4.049, 0.529, 20.088], [7.506, 3.908, 5.021], [1.688, 8.527, 10.43], [5.855, 10.323, 9.806], [3.308, 9.922, 7.239], [10.289, 7.246, 13.541], [5.055, 7.336, 6.077], [0.579, 9.628, 9.823], [9.074, 7.526, 9.186], [6.314, 5.981, 9.825], [8.13, 0.169, 12.99], [9.584, 8.959, 9.717], [4.937, 5.878, 10.661], [1.452, 8.335, 6.335], [1.031, 9.946, 8.335], [2.369, 7.07, 10.056], [3.597, 2.42, 10.712], [5.306, 8.948, 5.853], [1.702, 6.055, 11.137], [3.608, 2.019, 15.058], [5.923, 6.235, 5.211], [10.247, 4.506, 8.521], [1.723, 9.815, 6.914], [6.281, 4.722, 5.782], [6.855, 5.044, 7.272], [4.933, 3.802, 5.854], [8.547, 2.899, 7.19], [9.44, 5.187, 6.117], [0.447, 2.175, 7.784], [0.943, 2.064, 6.214], [4.836, 10.209, 6.811], [5.953, 5.313, 13.678], [8.703, 3.56, 12.875], [7.327, 7.156, 18.729], [9.245, 1.079, 19.86], [0.558, 6.353, 23.915], [0.553, 8.794, 23.977], [9.308, 2.406, 23.554], [2.304, 6.402, 21.957], [4.054, 6.352, 23.914], [2.305, 1.154, 21.973], [2.304, 7.648, 23.546], [5.976, 1.086, 19.588], [7.575, 5.089, 13.336], [9.304, 9.127, 22.164], [7.843, 5.527, 16.186], [5.807, 2.406, 23.554], [0.568, 10.396, 20.278], [6.522, 7.002, 16.689], [6.352, 10.32, 18.064], [2.582, 6.622, 19.876], [5.802, 6.406, 21.956], [2.314, 5.377, 18.25], [0.557, 4.989, 22.439], [2.305, 3.872, 22.157], [7.556, 8.795, 23.979], [0.556, 3.551, 23.973], [7.576, 0.042, 20.414], [9.305, 7.65, 23.547], [10.377, 2.992, 17.07], [0.55, 5.341, 20.292], [9.173, 10.392, 18.069], [2.477, 2.791, 18.464], [4.904, 8.247, 16.549], [9.112, 6.324, 19.747], [4.055, 10.241, 22.455], [0.343, 2.475, 19.879], [9.308, 6.402, 21.96], [0.498, 9.132, 18.277], [7.556, 10.242, 22.457], [5.807, 3.877, 22.16], [7.556, 1.109, 23.932], [2.306, 2.404, 23.555], [0.555, 10.241, 22.455], [9.309, 3.872, 22.155], [7.559, 4.989, 22.436], [0.559, 1.107, 23.931], [4.053, 8.793, 23.975], [0.716, 4.035, 18.623], [4.056, 1.107, 23.93], [5.345, 2.608, 18.362], [5.3, 5.734, 17.892], [4.27, 7.612, 20.018], [7.878, 2.254, 19.058], [5.806, 9.131, 22.167], [7.559, 3.551, 23.969], [5.806, 1.158, 21.973], [5.804, 7.649, 23.546], [5.288, 5.743, 12.232], [8.783, 6.564, 12.434], [2.507, 7.43, 13.726], [4.055, 4.988, 22.438], [2.304, 9.127, 22.164], [7.482, 5.214, 20.38], [9.306, 1.153, 21.974], [1.65, 0.332, 18.036], [7.554, 6.354, 23.91], [3.654, 4.368, 16.152], [2.132, 1.211, 19.784], [0.366, 8.36, 16.401], [2.663, 9.774, 15.616], [4.055, 3.55, 23.971], [4.065, 4.1, 18.146], [1.439, 5.804, 13.285], [5.81, 6.387, 19.816], [1.744, 1.898, 11.826], [9.884, 4.732, 12.748], [3.852, 9.132, 12.11], [1.517, 1.553, 16.124], [7.562, 0.85, 16.125], [10.268, 0.578, 14.619], [7.771, 8.653, 16.471], [2.096, 7.983, 18.514], [4.927, 10.384, 15.726], [9.801, 6.485, 16.043], [1.041, 9.173, 14.241], [8.011, 3.144, 16.843], [4.094, 5.006, 20.169], [9.809, 2.225, 12.566], [7.658, 8.075, 12.962], [2.223, 10.462, 12.927], [8.361, 2.675, 14.305], [2.933, 7.126, 16.292], [1.094, 5.666, 15.292], [9.765, 5.409, 18.062]]}, "structure_after_r2SCAN": {"cell_angstrom": [10.5, 10.5, 29.0], "elements": "O Si O Si O O Si Si O Si O Si O O O O Si O O O O Si Si O O O Si O O O O O Si O O O O Si O O O O Si O O Si Si Si O O O Si O O Si O O O O O O Si Si O O O O O Si Si Si Si O Hf O O Hf O O O Hf Hf O O O Hf O Hf O Hf O O Hf O O O O Hf O O O O O Hf Hf O O Hf Hf O O Hf Hf O Hf O O Hf O O O O O O O O Hf O Hf O Hf O O O O O O Hf O O O Hf Hf Hf Pr O Pr Pr O O O O Pr Gd Gd Pr O O O O O Pr O O", "tags": "00111000011111000101011110011001010101110110101111110011011000000000001111222222211212111121222212111111212122222222212111122221112212121111211111111111111111111111", "positions_angstrom": [[10.264, 2.8, 5.299], [2.263, 7.018, 6.843], [6.01, 3.187, 9.597], [6.998, 9.44, 12.523], [3.906, 7.254, 10.547], [3.798, 2.827, 8.088], [10.419, 5.594, 7.339], [8.931, 3.667, 5.808], [3.517, 6.931, 5.84], [3.744, 3.48, 14.431], [4.3, 10.393, 10.223], [4.347, 3.215, 9.575], [7.564, 3.066, 11.739], [6.429, 9.227, 10.963], [2.628, 7.058, 8.424], [5.298, 7.05, 7.664], [6.586, 6.3, 8.256], [5.638, 9.688, 13.416], [7.691, 7.498, 8.321], [8.959, 6.524, 10.437], [1.378, 5.684, 6.66], [8.873, 1.1, 13.997], [7.981, 10.045, 16.665], [8.846, 2.612, 9.677], [0.477, 0.426, 10.665], [4.754, 1.205, 6.147], [3.985, 2.627, 6.484], [6.94, 0.928, 10.145], [2.507, 3.908, 13.418], [5.816, 10.239, 8.117], [1.142, 0.468, 5.929], [5.222, 3.786, 13.816], [9.658, 3.0, 8.369], [5.528, 6.307, 14.662], [2.437, 2.69, 5.935], [9.978, 7.777, 18.8], [10.167, 6.987, 8.115], [7.315, 2.471, 10.262], [4.022, 4.813, 9.79], [4.141, 0.412, 19.653], [7.506, 3.908, 5.021], [1.613, 8.516, 10.454], [5.824, 10.313, 9.78], [3.308, 9.922, 7.239], [10.246, 7.107, 13.394], [5.055, 7.336, 6.077], [0.524, 9.629, 9.804], [9.066, 7.512, 9.172], [6.293, 6.007, 9.822], [8.036, 0.112, 12.976], [9.542, 8.946, 9.712], [4.869, 5.916, 10.574], [1.452, 8.335, 6.335], [1.031, 9.946, 8.335], [2.32, 7.076, 10.03], [3.578, 2.457, 10.729], [5.306, 8.948, 5.853], [1.642, 5.98, 11.009], [3.654, 1.91, 14.841], [5.923, 6.235, 5.211], [10.247, 4.506, 8.521], [1.723, 9.815, 6.914], [6.281, 4.722, 5.782], [6.855, 5.044, 7.272], [4.933, 3.802, 5.854], [8.547, 2.899, 7.19], [9.44, 5.187, 6.117], [0.447, 2.175, 7.784], [0.943, 2.064, 6.214], [4.836, 10.209, 6.811], [5.867, 5.241, 13.499], [8.733, 3.402, 12.834], [7.374, 7.06, 18.404], [9.308, 0.948, 19.44], [0.594, 6.203, 23.469], [0.589, 8.645, 23.531], [9.344, 2.257, 23.108], [2.34, 6.252, 21.51], [4.09, 6.202, 23.468], [2.341, 1.005, 21.526], [2.34, 7.498, 23.1], [6.086, 0.993, 19.145], [7.465, 5.064, 13.166], [9.34, 8.977, 21.717], [7.861, 5.511, 15.861], [5.843, 2.257, 23.108], [0.621, 10.226, 19.832], [6.549, 6.955, 16.383], [6.568, 10.407, 17.476], [2.619, 6.488, 19.453], [5.838, 6.256, 21.51], [2.346, 5.243, 17.882], [0.593, 4.839, 21.992], [2.341, 3.723, 21.711], [7.592, 8.645, 23.532], [0.592, 3.401, 23.527], [7.629, -0.121, 19.958], [9.341, 7.501, 23.101], [10.462, 2.827, 16.726], [0.589, 5.209, 19.883], [9.308, 10.346, 17.626], [2.571, 2.686, 18.16], [5.014, 8.229, 16.391], [9.133, 6.147, 19.363], [4.091, 10.091, 22.008], [0.41, 2.306, 19.491], [9.344, 6.253, 21.514], [0.628, 9.056, 17.88], [7.592, 10.093, 22.011], [5.843, 3.727, 21.713], [7.593, 0.959, 23.485], [2.342, 2.254, 23.109], [0.591, 10.091, 22.009], [9.345, 3.723, 21.709], [7.595, 4.839, 21.99], [0.595, 0.958, 23.485], [4.089, 8.643, 23.529], [0.798, 3.868, 18.255], [4.093, 0.957, 23.484], [5.417, 2.504, 17.933], [5.406, 5.571, 17.529], [4.307, 7.462, 19.614], [7.918, 2.148, 18.762], [5.842, 8.981, 21.721], [7.595, 3.402, 23.523], [5.842, 1.009, 21.526], [5.841, 7.499, 23.1], [5.157, 5.754, 12.137], [8.706, 6.444, 12.335], [2.469, 7.322, 13.447], [4.091, 4.839, 21.992], [2.34, 8.978, 21.718], [7.5, 5.046, 19.954], [9.342, 1.004, 21.528], [1.83, 0.215, 17.615], [7.59, 6.204, 23.463], [3.641, 4.302, 15.832], [2.227, 1.075, 19.354], [0.479, 8.376, 16.021], [2.786, 9.531, 15.201], [4.091, 3.4, 23.525], [4.118, 3.999, 17.761], [1.372, 5.696, 13.108], [5.845, 6.262, 19.412], [1.595, 2.002, 11.688], [9.845, 4.612, 12.635], [3.791, 9.214, 12.035], [1.517, 1.399, 15.701], [7.894, 0.69, 15.472], [10.244, 0.38, 14.592], [7.935, 8.512, 16.096], [2.173, 7.875, 18.123], [4.888, 10.351, 15.526], [9.832, 6.494, 15.833], [0.944, 9.101, 13.868], [8.117, 3.303, 16.645], [4.138, 4.873, 19.779], [9.743, 2.038, 12.774], [7.645, 7.996, 12.847], [2.167, 10.638, 12.814], [8.255, 2.761, 14.331], [3.03, 7.143, 15.857], [1.13, 5.614, 15.1], [9.652, 5.054, 17.757]]}, "notes_on_the_results": {"known_limit": "Where our DFT code holds a lanthanide's 4f shell in the core, it uses pslibrary's PAW files with an added f projector. That projector was set by agreement with VASP, so a repeat in VASP isn't wholly independent. "}, "run_times": ["melt and quench of 2 cells with the learned potential PET-MAD, 64 runs (164 atoms): 1,934 to 5,823 s each on 4 vCPUs (AMD EPYC, Intel Xeon).", "r²SCAN relaxation in VASP, 128 runs (164 atoms): 898 to 4,539 s each on 16 vCPUs (AMD EPYC, Intel Xeon).", "HSE06 single point in VASP, 4 runs (164 atoms): 1,324 to 2,390 s each on 16 vCPUs (AMD EPYC, Intel Xeon)."]}